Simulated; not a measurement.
{"formula": "SrAg2O3", "space_group": "Pmmn", "property": "lattice thermal conductivity", "of": {"temperature_K": 300}, "method": {"name": "harmonic phonons by finite displacements in r²SCAN", "program": "Our DFT code for the forces and phonopy 4.13 for the interpolation, with our own scripts for the force constants and sums", "known_error": "In our tests of r²SCAN, 11 of 136 crystals with a measured structure had an imaginary mode, and in 7 crystals whose lowest mode was at 20i to 73i cm⁻¹, VASP's lay within 9 cm⁻¹ of it."}, "notes": ["The electrons are smeared by 0.15 eV, which weakens any anomaly that comes from the Fermi surface.", "In a metal an imaginary mode can depend on the functional: in our test on a compound without moments, one of about 70i cm⁻¹ in r²SCAN was a real 75 in PBEsol.", "The k-points can move a metal's low modes far: in our tests a denser mesh raised one by half in one metal, and made a large imaginary one real in another.", "Wavevectors q are in the reciprocal axes of the conventional cell."], "caution": "Some of these results are doubtful; see the notes after them.", "values": {"conductivity_W_per_m_K": null}, "structure": {"origin_choice": 2, "cell": {"a": 4.491, "b": 10.794, "c": 3.802}, "sites": [["Ag", "4e", 0.25, 0.584, 0.1433], ["Sr", "2a", 0.25, 0.25, 0.3601], ["O", "2b", 0.25, 0.75, 0.4099], ["O", "4e", 0.25, 0.0866, 0.8769]], "relaxed_in": "r²SCAN", "starting_structure": "a calculated one from the Alexandria database"}, "ground_state": {"method": "r²SCAN", "program": "our DFT code", "energy_above_hull_meV_per_atom": 73, "magnetic_order": "none"}, "notes_on_the_results": {"notes": ["No conductivity was calculated, since the Boltzmann equation needs every phonon to be real.", "The imaginary modes weren't calculated again with more k-points, although too few can make one where the bands are steep.", "There are imaginary modes at 4 of the 8 wavevectors that were calculated. The lowest calculated mode is 282i cm⁻¹ at q = (1/2, 0, 0). It has 99% of its kinetic energy on O, and moves the atoms mostly along a. O moves furthest. So the crystal, as calculated, would distort at 0 K.", "The remaining notes are on the crystal's structure and ground state.", "Learned potentials relaxed some other structures of this formula and put them higher, and DFT didn't calculate them, so one may still be lower.", "By the formula's charges, there are holes on its Ag or its anions, which r²SCAN may spread too far. So the real crystal may have moments or a gap, as most other salts with such holes do in our calculations."]}, "run_times": {"this_property": ["Our DFT code, r²SCAN single point (12 atoms, 384 k-points): 24 s on 4 vCPUs (AMD EPYC).", "Our DFT code, r²SCAN single point, 50 runs: from 16 s (12 atoms, 384 k-points) to 84 s (24 atoms, 192 k-points) on 16 vCPUs, summing to 33 min.", "phonopy, phonon spectrum and thermal properties from given force constants (12 atoms): 2 s on 4 vCPUs (AMD EPYC).", "phonopy, phonon density of states from given force constants (12 atoms): 2 s on 4 vCPUs (AMD EPYC).", "Together these used 8.9 vCPU-hours."]}}